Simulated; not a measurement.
{"formula": "Ti3Ni4As4", "space_group": "I-42m", "property": "band gap", "method": {"name": "HSE06, without phonons or spin–orbit coupling, but for the values that name the coupling", "program": "dft", "known_error": "In our tests on eight compounds of Cr, Fe, Co or Ni without moments, HSE06's gap was always wider than the measured one, by 0.5 to 2.3 eV, about as much as it lay above plain r²SCAN's."}, "notes": ["Coordinates of k are in the reciprocal axes of the conventional cell."], "values": {"band_gap_eV": 1.11, "gap_type": "indirect", "valence_top_at": "Γ", "conduction_bottom_at": "zone-boundary point k = (0, 0, 1)", "least_direct_gap_eV": 1.31, "least_direct_gap_at": "Γ", "band_gap_with_spin_orbit_eV": 1.07}, "structure": {"cell": {"a": 5.578, "c": 11.033}, "sites": [["Ti", "2a", 0, 0, 0], ["Ti", "4d", 0, 0.5, 0.25], ["Ni", "8i", 0.2447, 0.2447, 0.1273], ["As", "4c", 0, 0.5, 0], ["As", "4e", 0, 0, 0.2568]], "relaxed_in": "r²SCAN", "starting_structure": "a calculated one from the Open Quantum Materials Database"}, "ground_state": {"method": "r²SCAN", "program": "dft", "energy_above_hull_meV_per_atom": 0, "band_gap_eV": 0.9, "magnetic_order": "none"}, "notes_on_the_results": {"notes": ["The gap with spin–orbit coupling is HSE06's, less the 0.04 eV that the coupling takes from the gap in r²SCAN on this structure."]}, "run_times": {"this_property": ["HSE06 single point with band energies (11 atoms, 5×5×5 k-mesh, bands at 6 k-points): 42 s on 16 vCPUs (AMD EPYC).", "r²SCAN+SOC single point with band energies (11 atoms, 5×5×5 k-mesh, with a search for the band edges over many further k-points): 39 s on 16 vCPUs (AMD EPYC).", "Together these used 22 vCPU-minutes.", "Of these, the runs added for a study of the band edges with spin–orbit coupling (methods run: r²SCAN+SOC) used 10 vCPU-minutes.", "A calculation may also rest on runs that weren't added for it."]}}